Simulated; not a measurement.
{"formula": "RbTl3Br6", "space_group": "P2_1/c", "property": "relaxed structure and formation energy", "method": {"name": "r²SCAN+rVV10", "program": "our DFT code"}, "notes": ["The values with spin–orbit coupling rest on a further run, with no atom moved. All the others leave it out. In our tests on six compounds, our DFT code and VASP differed by 0.01 eV per atom on average in the coupling's effect on the formation energy.", "The hull is built from a list of measured and predicted phases of these elements, in the same method. Most of those were relaxed by a learned potential and then loosely by DFT, which in a few left the potential's cell as it was.", "Without spin–orbit coupling, which lowers free atoms of Tl, Pb, Bi and Po, the cohesive energy is too high.", "A label such as Tl1 counts that element's sites, in the structure's order.", "The formation energy is relative to bcc Rb, hcp Tl and solid Br₂.", "Our list of phases has no other structure of this formula, so none was compared.", "The gap of a halide in r²SCAN+rVV10 is typically 25 to 35% too narrow, by our tests."], "values": {"formation_energy_eV_per_atom": -1.011, "energy_above_hull_meV_per_atom": 31, "cohesive_energy_eV_per_atom": 2.69, "band_gap_eV": 1.75, "gap_is_direct": false, "least_direct_gap_eV": 1.83, "density_g_per_cm3": 5.61, "volume_Å3_per_atom": 34.87, "magnetic_order": "none", "formation_energy_with_spin_orbit_eV_per_atom": -0.968, "band_gap_with_spin_orbit_eV": 1.73, "least_direct_gap_with_spin_orbit_eV": 1.82, "dimensions_of_bonding": 3, "is_polar": false, "nearest_neighbours_Å": {"Tl–Br": 2.75, "Rb–Br": 3.32}, "neighbours": {"Rb": "6 Br (2 at 3.32, 2 at 3.34 and 2 at 3.42 Å) [RbBr₆ octahedron, angles 75 to 105°]", "Tl1": "6 Br (2 at 2.75, 2 at 2.77 and 2 at 2.78 Å) [TlBr₆ octahedron]", "Tl2": "7 Br at 3.23 to 3.67 Å [1 more Br at 4.33 Å]", "Br1": "4 Tl (1 at 2.77 and 3 at 3.28 to 3.67 Å) and 1 Rb at 3.32 Å", "Br2": "3 Tl (1 at 2.78, 1 at 3.36 and 1 at 3.39 Å) and 1 Rb at 3.42 Å", "Br3": "3 Tl (1 at 2.75, 1 at 3.23 and 1 at 3.29 Å) and 1 Rb at 3.34 Å"}, "lowest_mixture_of_other_formulas": [{"formula": "Tl2Br3", "space_group": "C2/c", "share_of_atoms": 0.667, "formation_energy_eV_per_atom": -0.826, "structure_is_from": "the Materials Project"}, {"formula": "Rb3TlBr6", "space_group": "Pnma", "share_of_atoms": 0.333, "formation_energy_eV_per_atom": -1.476, "structure_is_by_analogy": true}], "energy_above_that_mixture_meV_per_atom": 31}, "structure": {"cell": {"a": 7.399, "b": 8.723, "c": 12.486, "beta": 120.08}, "sites": [["Rb", "2a", 0, 0, 0], ["Tl", "2d", 0.5, 0, 0.5], ["Tl", "4e", 0.1934, 0.0898, 0.7414], ["Br", "4e", 0.1434, 0.1549, 0.4587], ["Br", "4e", 0.2753, 0.7297, 0.4105], ["Br", "4e", 0.4282, 0.0804, 0.2691]], "relaxed_in": "r²SCAN+rVV10", "before_relaxation": {"source": "a calculated one from the Alexandria database", "space_group": "P2_1/c", "cell": {"a": 7.804, "b": 8.893, "c": 13.406, "beta": 122.03}, "sites": [["Rb", "2a", 0, 0, 0], ["Tl", "2d", 0.5, 0, 0.5], ["Tl", "4e", 0.2005, 0.0577, 0.7228], ["Br", "4e", 0.1664, 0.1623, 0.4724], ["Br", "4e", 0.245, 0.7482, 0.3986], ["Br", "4e", 0.4113, 0.0948, 0.2786]]}}, "notes_on_the_results": {"notes": ["DFT reaches this structure both by itself and after a learned potential has taken the relaxation's first steps. No distortion of lower symmetry was looked for, except any that an order of spins or orbitals brings, so the crystal may be unstable against one.", "Through its 6 Br, Tl1 shares edges with 6 Tl, and corners with 2 Tl (Tl–Br–Tl 147°). Through its 7 Br, Tl2 shares edges with 6 Tl, and corners with 5 Tl. That count leaves out Rb.", "No moments survive from a start with parallel spins.", "The band gap is indirect, from a point near k = (0.17, 0.04, 0.25) to the zone-boundary point k = (0.5, 0.5, −0.5). The least direct gap lies at a point near k = (0.17, 0.04, 0.25). Here k is in the reciprocal axes of the conventional cell."], "on_the_method": {"known_error": "On compounds with a large volume per atom in our tests, it missed measured formation enthalpies by 0.06 eV per atom and volumes by 1.7% on average. Its competing phases and elements may have used any of our builds. Put on one zero, their energies agreed within 0.13 meV per atom in nine of ten, but about one magnetic run in fifty ended in another state."}}, "run_times": {"relaxation_and_ground_state": ["The learned potential PET-MAD, first guess at the structure, which DFT may not use (20 atoms): 25 s on 4 vCPUs (Intel Xeon).", "Our DFT code, r²SCAN+rVV10 single point, 2 runs (20 atoms, 12 k-points, spin-polarised): 5 to 11 s each on 16 vCPUs.", "Our DFT code, r²SCAN+rVV10 single point (20 atoms, 12 k-points): 31 s on 4 vCPUs (Intel Xeon).", "Our DFT code, r²SCAN+rVV10 relaxation, 4 runs (20 atoms): from 8 s (60 k-points, 2 steps) to 12 s (12 k-points, 5 steps) on 16 vCPUs, summing to 38 s.", "Our DFT code, r²SCAN+rVV10 single point with band energies, 3 runs (20 atoms, 12 k-points): from 10 s (bands at 45 k-points) to 12 s (bands at 32 k-points) on 16 vCPUs (AMD EPYC), summing to 32 s.", "Our DFT code, r²SCAN+rVV10+SOC single point with band energies (20 atoms, 12 k-points, bands at 13 k-points): 22 s on 16 vCPUs (Intel Xeon).", "Together these used 33 vCPU-minutes."]}}